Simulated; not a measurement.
{"material": "amorphous SiO₂/largely crystalline HfO₂ with an oxide layer of 75% Na and 25% Sn", "family": "dipole layers between amorphous silica and largely crystalline hafnia", "design": {"dopant": "Sn", "codopant": "Na", "share": 75}, "added_cations_1e14_per_cm2": {"Na": 5.44, "Sn": 1.81}, "method": "Learned potentials made this structure. NEP89 quenched the two films, and PET-MAD relaxed them, and then, with every mass set to 25 u, melted the middle of the stack at 5000 K, held it at 3200 K for 4.5 ps, cooled it to 1400 K in 9 ps and then to 100 K, and relaxed it. r²SCAN at 500 eV (PAW, Γ point, dipole correction) then relaxed it for up to 12 steps, towards 0.12 eV/Å. Atoms tagged 0 stayed where the potentials put them, and those tagged 2 moved as one body. The undoped stacks' and crystalline oxides' values were calculated beforehand in the DFT code, with the same PAW files. A threshold shift is the vacuum step of a blank, which is the same stack with a layer of HfO₂, less this stack's.", "check_against_measurements": "This method missed its check: for six elements, differences between mean shifts were 0.32 V off, where 0.25 was allowed and predicting no change gives 0.44. That supports a large change's direction, and not its size. The other quantities are unchecked. No measured shift was compared for Na. No measured shift was compared for Sn.", "limits": "There is no silicon channel, gate metal or fixed charge, and the layer was put at the interface by hand. The potentials have no explicit long-range electrostatics. PET-MAD's energies favour large dipoles more than r²SCAN's do, so it probably exaggerates differences between layers. The slab's free faces can set its gap. The melt's height is fixed by an assumed volume for each oxide, which the added thickness mostly repeats.", "note": "This is one small glass. Its step scatters from glass to glass by 0.6 to 1.2 V, depending on the layer, so only the mean of many is a prediction. A state's shares are as the DFT code divides it among the atoms, and another division would give other shares.", "zero_of_the_shifts": "The blank only adds HfO₂ to HfO₂, which should shift nothing, yet its vacuum step lies 0.26 ± 0.05 V from that of the stack with no layer, for an unknown cause. So the zero of these shifts is unsure by about that much, and those from the blank were mostly more negative than the measured ones.", "threshold_shift_of_all_cells_V": {"mean": -1.238, "standard_error": 0.077, "cells": 121, "mean_from_the_stack_with_no_layer": -0.966}, "r2SCAN": {"vacuum_step_hafnia_less_silica_eV": 0.095, "slab_gap_eV": 3.537, "highest_filled_state_shares": {"O": 0.95, "Si": 0.0, "Hf": 0.04, "Na": 0.0, "Sn": 0.0}, "lowest_empty_state_shares": {"O": 0.56, "Si": 0.05, "Hf": 0.1, "Na": 0.04, "Sn": 0.24}, "threshold_shift_V": -1.51, "largest_force_left_eV_per_angstrom": 0.091, "dopants": {"Na": {"effective_coordination_number": 3.89, "oxygen_bond_angstrom": 2.392, "share_of_its_oxygens_on_Si": 0.7, "share_of_its_oxygens_on_Hf": 0.52}, "Sn": {"effective_coordination_number": 4.82, "oxygen_bond_angstrom": 2.02, "share_of_its_oxygens_on_Si": 0.4, "share_of_its_oxygens_on_Hf": 0.6}}, "Si_O_Si_bridges": 42, "oxygens_on_one_Si": 12, "O_O_bonds": 0}, "structure_from_the_learned_potentials": {"cell_angstrom": [10.5, 10.5, 28.0], "elements": "O O O O O Si Si O Si Si Si O Si Si O O O Si O Si Si O O Si Si Si O O O O O Si O O O O O O O O Si O O O Si O O O O O O O O Si O O O Si Si O Si Si Si O Si O Si O O O O O Hf O O O Hf O Hf O O O O O O O Hf O O O Hf Hf O O O O Hf O O O O O O Hf Hf O Hf O Hf O O Hf O O Hf Hf O O Hf O Hf O Hf O Hf O Hf O O Hf O Hf O O Hf O O O O O O O Hf Hf O O O O O Na Sn Na O O Na Na Na Sn Na", "tags": "101011000000111100101101001100010011001110100001010111001011010010110110211222221212112212212221212111111112222111222112211211122212121221211211111111111111111", "positions_angstrom": [[9.391, 7.474, 13.574], [6.463, 9.793, 5.06], [5.652, 2.069, 12.22], [7.145, 3.904, 5.441], [4.341, 4.385, 11.987], [9.374, 0.865, 8.838], [5.062, 9.721, 5.898], [4.737, 3.018, 5.984], [2.286, 0.317, 5.978], [1.471, 7.931, 7.247], [6.609, 5.971, 8.334], [3.157, 4.156, 7.714], [2.894, 5.102, 11.775], [8.352, 8.563, 12.977], [1.258, 8.222, 8.868], [2.477, 0.839, 13.144], [5.326, 6.929, 7.959], [5.747, 4.28, 6.176], [2.998, 6.676, 12.179], [3.699, 2.698, 7.174], [1.235, 9.686, 9.622], [3.835, 0.656, 10.808], [3.79, 0.089, 5.342], [2.935, 10.371, 11.966], [8.681, 3.822, 6.009], [6.807, 9.943, 8.328], [10.175, 10.169, 9.589], [5.386, 7.582, 11.566], [4.597, 8.189, 5.789], [6.177, 4.528, 7.727], [0.676, 4.201, 8.353], [3.294, 1.35, 9.454], [8.748, 3.639, 7.629], [8.982, 10.395, 5.121], [9.266, 4.762, 10.122], [8.079, 8.056, 11.395], [1.889, 9.407, 6.69], [8.011, 6.479, 7.613], [9.689, 2.259, 9.568], [7.704, 0.708, 8.888], [2.147, 4.104, 9.016], [4.516, 2.015, 8.393], [8.107, 1.972, 14.409], [9.978, 0.842, 7.337], [9.97, 1.032, 5.722], [5.452, 10.163, 7.438], [8.366, 7.775, 5.298], [2.377, 2.652, 9.744], [2.732, 6.909, 6.995], [1.716, 9.605, 11.162], [0.962, 0.732, 5.114], [3.76, 9.205, 12.733], [2.284, 0.195, 8.893], [4.21, 7.632, 12.682], [9.45, 2.54, 5.362], [2.49, 1.681, 6.852], [4.544, 7.208, 14.198], [7.912, 9.303, 5.639], [6.667, 7.745, 10.632], [6.467, 8.986, 9.581], [9.066, 6.73, 6.353], [5.004, 3.253, 13.034], [4.341, 6.862, 6.649], [4.889, 5.607, 5.744], [7.575, 3.486, 14.729], [9.337, 5.275, 5.671], [9.694, 3.802, 8.964], [0.64, 2.322, 15.466], [0.046, 7.358, 6.683], [2.464, 5.184, 10.169], [6.826, 6.284, 9.894], [7.828, 9.237, 7.273], [9.66, 9.443, 21.4], [9.336, 4.249, 17.394], [7.188, 5.888, 18.565], [0.272, 0.693, 21.12], [6.991, 7.693, 22.491], [5.84, 2.443, 22.93], [4.4, 2.441, 21.41], [3.032, 9.434, 22.872], [9.565, 9.441, 19.203], [0.588, 5.943, 22.936], [0.441, 5.796, 15.756], [5.84, 5.946, 22.93], [9.238, 0.699, 17.044], [9.228, 2.318, 19.179], [6.992, 4.194, 22.496], [3.03, 5.938, 22.884], [9.74, 7.668, 17.164], [0.273, 4.191, 21.123], [9.657, 2.443, 21.402], [0.387, 5.608, 17.716], [2.995, 0.691, 20.925], [5.52, 4.191, 21.114], [3.031, 2.434, 22.889], [5.131, 4.033, 17.894], [9.658, 5.943, 21.399], [1.011, 0.923, 18.16], [0.588, 2.44, 22.94], [4.731, 8.09, 17.092], [1.447, 3.761, 18.018], [0.393, 9.975, 15.379], [6.902, 8.521, 13.641], [1.769, 2.654, 13.77], [9.176, 6.346, 15.167], [1.96, 9.021, 18.068], [5.506, 10.165, 17.554], [5.522, 7.689, 21.104], [4.403, 5.939, 21.409], [2.998, 7.679, 20.924], [8.279, 2.447, 22.868], [8.286, 7.508, 18.696], [3.714, 2.374, 19.318], [4.349, 6.018, 19.391], [1.74, 7.688, 22.509], [1.738, 4.188, 22.516], [8.248, 4.193, 20.911], [2.304, 6.138, 18.047], [3.384, 4.326, 18.778], [8.248, 0.697, 20.911], [6.989, 0.694, 22.493], [9.795, 6.209, 19.31], [0.157, 9.568, 17.345], [8.279, 9.444, 22.86], [10.418, 2.514, 17.419], [7.456, 6.964, 16.041], [2.83, 0.625, 18.804], [2.995, 4.181, 20.932], [0.589, 9.441, 22.937], [4.405, 9.439, 21.402], [7.13, 9.222, 18.411], [1.74, 0.689, 22.511], [8.683, 4.604, 14.315], [0.276, 7.694, 21.115], [7.129, 4.005, 18.178], [5.84, 9.443, 22.923], [8.28, 5.947, 22.863], [7.131, 3.527, 16.28], [8.25, 7.691, 20.908], [4.262, 9.582, 19.255], [6.52, 1.356, 18.167], [5.518, 0.693, 21.108], [8.222, 0.567, 18.809], [3.467, 7.687, 18.602], [0.093, 1.973, 12.915], [1.739, 4.303, 12.589], [5.881, 9.975, 15.628], [6.217, 3.913, 13.931], [8.896, 10.076, 13.058], [9.936, 6.832, 10.488], [5.944, 7.988, 15.35], [4.915, 2.607, 16.161], [3.797, 2.942, 14.121], [3.811, 0.695, 17.092], [6.328, 2.43, 10.146], [9.552, 3.794, 12.152], [2.888, 10.058, 15.158], [9.804, 0.848, 14.352], [6.523, 0.425, 13.528]]}, "structure_after_r2SCAN": {"cell_angstrom": [10.5, 10.5, 28.0], "elements": "O O O O O Si Si O Si Si Si O Si Si O O O Si O Si Si O O Si Si Si O O O O O Si O O O O O O O O Si O O O Si O O O O O O O O Si O O O Si Si O Si Si Si O Si O Si O O O O O Hf O O O Hf O Hf O O O O O O O Hf O O O Hf Hf O O O O Hf O O O O O O Hf Hf O Hf O Hf O O Hf O O Hf Hf O O Hf O Hf O Hf O Hf O Hf O O Hf O Hf O O Hf O O O O O O O Hf Hf O O O O O Na Sn Na O O Na Na Na Sn Na", "tags": "101011000000111100101101001100010011001110100001010111001011010010110110211222221212112212212221212111111112222111222112211211122212121221211211111111111111111", "positions_angstrom": [[9.627, 7.74, 13.309], [6.463, 9.793, 5.06], [5.768, 2.326, 11.898], [7.145, 3.904, 5.441], [4.406, 4.593, 11.751], [9.383, 0.871, 8.844], [5.062, 9.721, 5.898], [4.737, 3.018, 5.984], [2.286, 0.317, 5.978], [1.471, 7.931, 7.247], [6.609, 5.971, 8.334], [3.157, 4.156, 7.714], [2.931, 5.25, 11.637], [8.467, 8.738, 12.784], [1.283, 8.258, 8.858], [2.582, 0.886, 13.088], [5.326, 6.929, 7.959], [5.747, 4.28, 6.176], [3.016, 6.794, 12.129], [3.699, 2.698, 7.174], [1.254, 9.714, 9.626], [3.891, 0.645, 10.783], [3.79, 0.089, 5.342], [2.991, 10.375, 11.942], [8.681, 3.822, 6.009], [6.807, 9.943, 8.328], [10.19, 10.189, 9.603], [5.432, 7.597, 11.513], [4.597, 8.189, 5.789], [6.177, 4.528, 7.727], [0.676, 4.201, 8.353], [3.32, 1.389, 9.478], [8.748, 3.639, 7.629], [8.982, 10.395, 5.121], [9.254, 4.798, 10.093], [8.153, 8.159, 11.238], [1.889, 9.407, 6.69], [8.011, 6.479, 7.613], [9.68, 2.278, 9.557], [7.715, 0.708, 8.869], [2.152, 4.142, 9.006], [4.516, 2.015, 8.393], [8.246, 2.344, 13.975], [9.978, 0.842, 7.337], [9.97, 1.032, 5.722], [5.452, 10.163, 7.438], [8.366, 7.775, 5.298], [2.437, 2.722, 9.786], [2.732, 6.909, 6.995], [1.76, 9.608, 11.156], [0.962, 0.732, 5.114], [3.849, 9.241, 12.71], [2.267, 0.268, 8.908], [4.283, 7.667, 12.646], [9.45, 2.54, 5.362], [2.49, 1.681, 6.852], [4.709, 7.234, 14.129], [7.912, 9.303, 5.639], [6.71, 7.759, 10.589], [6.429, 8.98, 9.542], [9.066, 6.73, 6.353], [5.097, 3.461, 12.764], [4.341, 6.862, 6.649], [4.889, 5.607, 5.744], [7.671, 3.804, 14.449], [9.337, 5.275, 5.671], [9.698, 3.819, 8.96], [0.681, 2.684, 15.163], [0.046, 7.358, 6.683], [2.457, 5.328, 10.049], [6.846, 6.28, 9.884], [7.828, 9.237, 7.273], [9.76, 9.878, 20.995], [9.464, 4.788, 16.962], [7.32, 6.24, 18.362], [0.372, 1.128, 20.716], [7.091, 8.127, 22.086], [5.94, 2.878, 22.526], [4.5, 2.876, 21.006], [3.132, 9.869, 22.468], [9.655, 9.86, 18.796], [0.688, 6.378, 22.531], [0.634, 6.178, 15.374], [5.94, 6.381, 22.526], [9.326, 1.082, 16.611], [9.107, 2.839, 18.667], [7.092, 4.628, 22.091], [3.13, 6.372, 22.479], [9.965, 8.03, 16.783], [0.373, 4.626, 20.719], [9.757, 2.878, 20.998], [0.575, 6.06, 17.358], [3.095, 1.126, 20.52], [5.62, 4.626, 20.71], [3.131, 2.868, 22.484], [5.354, 4.425, 17.58], [9.758, 6.378, 20.994], [1.062, 1.37, 17.838], [0.688, 2.875, 22.535], [4.817, 8.457, 16.79], [1.55, 4.179, 17.642], [0.517, 10.28, 15.056], [7.054, 8.507, 13.476], [1.877, 2.753, 13.538], [9.335, 6.655, 14.943], [2.089, 9.457, 17.683], [5.583, 10.537, 17.17], [5.622, 8.124, 20.7], [4.503, 6.374, 21.005], [3.098, 8.114, 20.52], [8.379, 2.882, 22.463], [8.381, 7.869, 18.226], [3.82, 2.795, 18.908], [4.487, 6.438, 18.998], [1.84, 8.123, 22.105], [1.838, 4.623, 22.111], [8.348, 4.628, 20.506], [2.491, 6.545, 17.623], [3.576, 4.746, 18.355], [8.348, 1.132, 20.506], [7.089, 1.128, 22.089], [9.934, 6.638, 18.917], [0.28, 9.956, 17.02], [8.379, 9.878, 22.456], [10.511, 2.975, 17.062], [7.671, 7.381, 16.004], [2.922, 1.068, 18.408], [3.095, 4.616, 20.527], [0.689, 9.876, 22.533], [4.505, 9.874, 20.997], [7.23, 9.606, 18.024], [1.84, 1.124, 22.107], [8.704, 4.987, 14.02], [0.376, 8.129, 20.711], [7.389, 4.374, 17.923], [5.94, 9.878, 22.519], [8.38, 6.382, 22.458], [7.35, 3.768, 16.015], [8.35, 8.126, 20.504], [4.36, 10.018, 18.87], [6.574, 1.691, 17.766], [5.618, 1.128, 20.704], [8.285, 0.943, 18.384], [3.556, 8.095, 18.302], [0.253, 2.022, 12.636], [1.786, 4.42, 12.412], [5.997, 10.216, 15.264], [6.259, 4.139, 13.707], [8.841, 10.301, 12.89], [10.07, 6.775, 10.826], [6.079, 8.205, 15.185], [5.105, 2.976, 15.866], [3.9, 3.095, 13.824], [3.894, 1.073, 16.689], [6.491, 2.676, 9.861], [9.486, 3.763, 12.088], [2.989, 10.124, 15.023], [9.832, 1.091, 14.128], [6.603, 0.666, 13.211]]}, "run_times": ["melt and quench of 2 cells with the learned potential PET-MAD, 64 runs (159 atoms): 3,221 to 5,228 s each on 4 vCPUs (AMD EPYC, Intel Xeon).", "r²SCAN relaxation, 124 runs (159 atoms): 97 to 925 s each on 16 vCPUs (AMD EPYC, Intel Xeon).", "HSE06 single point, 4 runs (159 atoms): 355 to 766 s each on 16 vCPUs (AMD EPYC, Intel Xeon)."]}